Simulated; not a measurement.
{"formula": "LaYBi2", "space_group": "R-3m", "property": "plasma frequency and Fermi velocity", "method": {"name": "r²SCAN+rVV10", "program": "The DFT code and BoltzTraP2 26.3.1", "known_error": "In our tests on 28 metals, its plasma frequencies missed the measured ones by 13% in the median and were mostly too high, most of all in the magnets Fe and FeSn, at 1.7 and 2.6 times the measured."}, "notes": ["BoltzTraP2 interpolated the bands from 168 irreducible k-points. The sums over the Fermi surface are at 300 K, without spin–orbit coupling. The plasma frequency is Drude's, unscreened. All electrons are taken to have one mean free path λ, which isn't calculated. Correlations that make electrons heavier are left out."], "values": {"plasma_frequency_eV": 1.58, "rms_fermi_velocity_1e5_m_per_s": 5.5, "resistivity_times_mean_free_path_1e-16_ohm_m2": 111, "lowest_plasma_frequency_eV": 1.56, "highest_plasma_frequency_eV": 1.59, "resistivity_times_mean_free_path_along_best_axis_1e-16_ohm_m2": 111, "resistivity_times_mean_free_path_along_worst_axis_1e-16_ohm_m2": 111}, "structure": {"cell": {"a": 4.573, "c": 22.327}, "sites": [["La", "3a", 0, 0, 0], ["Y", "3b", 0, 0, 0.5], ["Bi", "6c", 0, 0, 0.2458]], "relaxed_in": "r²SCAN+rVV10", "starting_structure": "a calculated one from the Alexandria database"}, "ground_state": {"method": "r²SCAN+rVV10", "program": "dft", "energy_above_hull_meV_per_atom": 5, "magnetic_order": "none"}, "notes_on_the_results": {"notes": ["The plasma frequency is 1.59 eV in the ab plane and 1.56 along c, with a root mean square of 1.58. On their own k-mesh, these sums have 0.11 states per eV and atom at the Fermi level.", "The remaining notes are on the crystal's structure and ground state.", "Spin–orbit coupling takes the ground state's density of states at the Fermi level from 0.11 to 0.16 per eV per atom."]}, "run_times": {"this_property": ["r²SCAN+rVV10 single point with band energies, 2 runs (4 atoms, 392 k-points): 9 s (bands at 58 k-points) and 14 s (bands at 168 k-points) on 4 vCPUs (AMD EPYC).", "r²SCAN+rVV10 single point with band energies (4 atoms, 392 k-points, bands at 320 k-points): 6 s on 16 vCPUs (AMD EPYC).", "BoltzTraP2, band interpolation and Boltzmann transport, 2 runs (4 atoms, 4 bands): 5 s (168 irreducible k-points) and 7 s (58 irreducible k-points) on 4 vCPUs (Intel Xeon).", "Together these used 3.9 vCPU-minutes."]}}